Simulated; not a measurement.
{"material": "amorphous Si₅₈Ca₂₃B₁₂Al₇ oxide", "family": "silicate glasses and oxynitrides", "design": {"base": "Si", "second": "Ca", "second_percent": 23, "third": "Al", "third_percent": 7, "fourth": "B", "fourth_percent": 12, "nitrogen": 0}, "nominal_atomic_percent": {"Al": 2.62, "B": 4.49, "Ca": 8.6, "O": 62.62, "Si": 21.68}, "method": "One cell of this glass, which learned potentials quenched from the melt and DFT then relaxed. One cell's values scatter about the glass's. Springs kept the hot anions from pairing. So fast a quench leaves more disorder than a real glass has, and the composition may really crystallise or unmix. VASP then calculated the cells in r²SCAN+rVV10 at one k-point, without spin. A cell counts as relaxed if no force is over 0.15 eV/Å. A learned potential proposes how the ions follow a strain or a field, and directions in which it slides are pinned. That can leave one cell's modulus a fifth too high. The moduli are Voigt's averages, an upper bound. Neighbours are counted within 1.32 times the cation's usual distance to its three nearest anions, and their means are over the cations. The mean bond length averages each kind of bond's median. The formation energy is from the elements' crystals and molecules, whose runs had their own cutoff and k-meshes, with no correction. The electrons' responses are plain r²SCAN's. The spectrum is of independent electrons on a finer mesh, with the empty bands raised by HSE06's shift. Tauc's line is fitted where α is 30,000 to 200,000 per cm, and no gap is given where it ends well below the cells' lowest transitions. The index is at 633 nm, from ε∞ in a finite field, with that spectrum's dispersion.", "check_against_measurements": {"summary": "Against measurements on dense films and bulk glasses of oxides and oxynitrides, this method's mean error, and its root-mean-square error in a change, were: density 1% low and 5% (45 cases); Young's modulus 18% low and 21% (29 cases); index 1% high and 3% (34 cases); dielectric constant κ 3% low and 37% (76 cases); Tauc gap 13% low and 23% (31 cases, and 1 with no value). Over amorphous materials of all sorts, they were 1% high and 2% for 50 bond lengths, and 1% high and 13% for 53 coordination numbers. No formation energy or thermal conductivity was compared.", "properties": {"density": {"bar": "met", "least_change_taken_as_resolved": "12%"}, "Young's modulus": {"bar": "missed, with an error in a change of 21% (23% among films), against a bar of 11% and 64% for predicting no change", "least_change_taken_as_resolved": "26%"}, "refractive index": {"bar": "missed, with an error in a change of 4.1% among films, against a bar of 3.5% and 19% for predicting no change", "least_change_taken_as_resolved": "7%"}, "dielectric constant κ": {"bar": "missed, with an error in a change of 37% (45% among films), against a bar of 15% and 90% for predicting no change", "least_change_taken_as_resolved": "57%"}, "Tauc gap": {"bar": "missed, with an error in a change of 23%, against a bar of 9% and 39% for predicting no change", "least_change_taken_as_resolved": "26%"}, "mean bond length": {"bar": "missed, with an error in a change of 2.7% among films, against a bar of 2% and 22% for predicting no change", "least_change_taken_as_resolved": "4%"}, "mean coordination number": {"bar": "missed, with an error in a change of 13% (15% among films), against a bar of 10% and 69% for predicting no change", "least_change_taken_as_resolved": "17%"}}}, "atoms_in_the_cell": {"Al": 2, "B": 4, "Ca": 9, "O": 62, "Si": 22}, "density_g_per_cm3": 2.43, "youngs_modulus_gpa": 59.817, "mean_coordination": 4.324, "mean_bond_length_angstrom": 1.863, "formation_energy_ev_per_atom": -3.045, "static_dielectric_constant": 5.473, "refractive_index": 1.537, "tauc_gap_ev": 6.845, "bulk_modulus_gpa": 37.658, "shear_modulus_gpa": 24.213, "electronic_dielectric_constant": 2.333, "hse06_gap_between_levels_at_gamma_ev": 6.017, "failures": [], "structure_from_the_learned_potential": {"cubic_cell_side_angstrom": 11.293, "positions_angstrom": {"Al": [[3.446, 8.804, 10.691], [5.999, 3.005, 9.742]], "B": [[2.016, 0.903, 6.795], [8.902, 9.204, 4.702], [0.7, 10.207, 7.185], [4.166, 4.875, 8.902]], "Ca": [[7.192, 0.236, 2.846], [2.06, 3.973, 1.186], [6.533, 7.826, 3.955], [2.618, 3.19, 5.115], [4.094, 6.244, 5.934], [1.252, 10.327, 1.409], [6.619, 6.008, 8.609], [5.451, 5.422, 0.73], [10.385, 1.741, 2.549]], "O": [[9.784, 10.114, 10.38], [0.58, 3.291, 10.461], [4.785, 0.893, 1.91], [1.882, 5.116, 5.922], [2.43, 1.61, 9.894], [2.122, 8.269, 0.449], [4.994, 8.051, 11.027], [10.885, 6.096, 3.529], [3.335, 6.001, 1.402], [4.364, 5.934, 8.122], [6.364, 1.88, 5.252], [8.693, 1.109, 4.315], [9.999, 8.53, 4.151], [10.991, 6.744, 5.999], [1.025, 6.532, 8.271], [1.641, 11.159, 7.574], [4.863, 1.962, 8.955], [5.72, 3.005, 3.005], [9.401, 3.015, 11.196], [7.878, 9.625, 3.952], [6.783, 2.456, 11.18], [3.125, 3.968, 8.787], [4.669, 4.029, 5.257], [8.857, 9.142, 6.099], [9.45, 6.009, 1.321], [2.91, 8.519, 9.09], [7.994, 9.252, 8.579], [2.244, 9.797, 4.762], [3.011, 2.683, 2.969], [6.469, 7.332, 1.785], [0.398, 11.211, 3.341], [9.936, 3.375, 8.579], [7.234, 3.562, 8.608], [3.355, 10.049, 2.578], [6.43, 6.455, 6.081], [7.517, 11.289, 6.598], [8.513, 1.002, 9.881], [7.495, 5.827, 10.732], [7.414, 9.122, 11.164], [4.337, 8.112, 4.327], [8.57, 1.036, 1.324], [11.109, 3.893, 2.14], [10.172, 5.315, 10.263], [5.171, 4.599, 9.846], [7.256, 4.296, 4.707], [9.344, 7.615, 10.337], [8.481, 5.017, 6.997], [0.096, 10.324, 5.964], [8.625, 6.486, 4.765], [4.258, 3.357, 0.811], [2.221, 7.637, 6.572], [0.808, 6.127, 1.283], [0.56, 9.134, 8.004], [1.675, 0.986, 5.453], [9.717, 11.025, 7.901], [11.216, 0.9, 9.622], [3.596, 10.463, 0.076], [8.632, 2.393, 6.609], [2.033, 7.857, 2.969], [0.89, 1.169, 0.776], [5.769, 9.873, 1.608], [2.762, 1.94, 7.264]], "Si": [[5.938, 3.329, 4.6], [6.191, 8.496, 0.737], [10.18, 6.991, 4.635], [9.022, 6.171, 11.037], [9.819, 0.159, 9.454], [2.145, 7.046, 1.526], [8.565, 3.528, 7.727], [3.336, 2.349, 8.779], [10.807, 5.46, 2.053], [8.257, 1.851, 11.274], [10.342, 3.749, 10.106], [8.615, 9.014, 10.108], [0.971, 1.684, 10.565], [1.035, 10.878, 4.751], [4.362, 10.692, 1.467], [3.078, 8.87, 3.736], [7.866, 1.324, 5.668], [7.672, 5.532, 5.67], [1.754, 8.017, 8.143], [8.475, 10.167, 7.275], [1.14, 6.322, 6.617], [4.387, 2.51, 2.148]]}}, "structure_relaxed_by_dft": {"cubic_cell_side_angstrom": 11.221, "positions_angstrom": {"Al": [[3.45, 8.73, 10.603], [5.974, 3.046, 9.677]], "B": [[1.995, 0.88, 6.738], [8.865, 9.137, 4.675], [0.624, 10.147, 7.149], [4.114, 4.886, 8.837]], "Ca": [[7.168, 0.198, 2.82], [2.049, 3.914, 1.167], [6.466, 7.783, 3.92], [2.559, 3.141, 5.06], [4.029, 6.193, 5.867], [1.19, 10.212, 1.344], [6.543, 6.071, 8.547], [5.487, 5.272, 0.77], [10.341, 1.698, 2.546]], "O": [[9.727, 10.148, 10.361], [0.637, 3.311, 10.393], [4.804, 0.848, 1.93], [1.84, 5.041, 5.902], [2.437, 1.571, 9.798], [2.152, 8.169, 0.446], [4.999, 7.976, 10.915], [10.851, 6.037, 3.533], [3.36, 5.909, 1.453], [4.291, 5.953, 8.059], [6.316, 1.845, 5.141], [8.67, 1.057, 4.302], [9.989, 8.49, 4.14], [10.863, 6.656, 6.008], [1.006, 6.465, 8.259], [1.58, 11.09, 7.531], [4.881, 1.971, 8.879], [5.671, 3.062, 2.916], [9.396, 3.049, 11.12], [7.844, 9.544, 3.909], [6.766, 2.605, 11.151], [3.104, 3.943, 8.709], [4.613, 3.992, 5.204], [8.773, 9.047, 6.074], [9.39, 5.894, 1.345], [2.868, 8.498, 9.014], [7.976, 9.164, 8.575], [2.19, 9.705, 4.768], [2.992, 2.626, 2.936], [6.442, 7.207, 1.773], [0.369, 11.084, 3.284], [9.912, 3.396, 8.495], [7.205, 3.622, 8.561], [3.285, 9.976, 2.574], [6.369, 6.422, 6.041], [7.432, 11.196, 6.57], [8.416, 1.077, 9.806], [7.49, 5.883, 10.618], [7.387, 9.09, 11.151], [4.29, 8.047, 4.313], [8.513, 1.074, 1.314], [11.08, 3.817, 2.177], [10.155, 5.343, 10.17], [5.13, 4.63, 9.782], [7.202, 4.278, 4.649], [9.414, 7.659, 10.453], [8.465, 5.014, 6.908], [0.02, 10.274, 5.923], [8.548, 6.48, 4.685], [4.188, 3.243, 0.723], [2.153, 7.574, 6.521], [0.817, 6.044, 1.268], [0.488, 9.062, 7.961], [1.643, 0.966, 5.394], [9.636, 10.972, 7.85], [11.119, 0.987, 9.515], [3.593, 10.38, 0.073], [8.536, 2.377, 6.578], [1.995, 7.766, 2.965], [0.888, 1.142, 0.746], [5.707, 9.724, 1.663], [2.784, 1.9, 7.186]], "Si": [[5.886, 3.312, 4.527], [6.167, 8.389, 0.741], [10.122, 6.943, 4.612], [9.015, 6.169, 10.99], [9.727, 0.232, 9.388], [2.159, 6.953, 1.53], [8.525, 3.545, 7.665], [3.344, 2.329, 8.698], [10.76, 5.379, 2.07], [8.214, 1.927, 11.214], [10.332, 3.777, 10.018], [8.607, 8.991, 10.113], [0.985, 1.686, 10.474], [0.983, 10.786, 4.712], [4.328, 10.588, 1.483], [3.02, 8.796, 3.731], [7.803, 1.291, 5.629], [7.619, 5.517, 5.607], [1.702, 7.963, 8.095], [8.407, 10.079, 7.247], [1.093, 6.242, 6.605], [4.357, 2.457, 2.096]]}}, "run_times": ["melt and quench on the learned potential PET-MAD-S 1.6 (with VASP's single points, to correct its pressure), 6 runs (99 to 104 atoms): 6,591 to 7,510 s each on 4 vCPUs (AMD EPYC).", "r²SCAN+rVV10 relaxation in VASP, 6 runs (99 to 104 atoms): 354 to 1,878 s each on 16 vCPUs (AMD EPYC, Intel Xeon).", "r²SCAN response to a field in VASP, 4 runs (99 to 104 atoms): 1,113 to 4,263 s each on 16 vCPUs (AMD EPYC, Intel Xeon).", "r²SCAN+rVV10 force constants in VASP, 4 runs (99 to 104 atoms): 645 to 922 s each on 16 vCPUs (AMD EPYC).", "r²SCAN+rVV10 elastic constants in VASP, 6 runs (99 to 104 atoms): 843 to 1,816 s each on 16 vCPUs (AMD EPYC, Intel Xeon).", "HSE06 levels in VASP, 4 runs (99 to 104 atoms): 145 to 244 s each on 16 vCPUs (AMD EPYC, Intel Xeon).", "r²SCAN optical spectrum in VASP, 4 runs (99 to 104 atoms): 596 to 1,289 s each on 16 vCPUs (AMD EPYC, Intel Xeon).", "r²SCAN response to a field in VASP (again, by damped steps, as the Born charges had missed their sum rule) (104 atoms): 2,692 s on 16 vCPUs (AMD EPYC)."]}